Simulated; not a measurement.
{"material": "amorphous Zn₇₇Ga₂₃ oxide", "family": "amorphous oxide semiconductors", "design": {"base": "Zn", "second": "Ga", "second_percent": 23, "third": null, "third_percent": 0, "fourth": null, "fourth_percent": 0}, "nominal_atomic_percent": {"Ga": 10.87, "O": 52.72, "Zn": 36.41}, "method": "One cell of this glass, which learned potentials quenched from the melt and DFT then relaxed. One cell's values scatter about the glass's. Springs kept the hot anions from pairing. So fast a quench leaves more disorder than a real glass has, and the composition may really crystallise or unmix. VASP then calculated the cells in r²SCAN+rVV10 at one k-point, without spin. A cell counts as relaxed if no force is over 0.15 eV/Å. A learned potential proposes how the ions follow a strain or a field, and directions in which it slides are pinned. That can leave one cell's modulus a fifth too high. The moduli are Voigt's averages, an upper bound. Neighbours are counted within 1.32 times the cation's usual distance to its three nearest anions, and their means are over the cations. The mean bond length averages each kind of bond's median. The formation energy is from the elements' crystals and molecules, whose runs had their own cutoff and k-meshes, with no correction. The electrons' responses are plain r²SCAN's. ε∞ is from our DFT code, by perturbation theory on a 3×3×3 mesh, with the cells as VASP had relaxed them. The ions' part of κ is VASP's, with Born charges from a finite field at one k-point. The spectrum is VASP's, of independent electrons on a 3×3×3 mesh, with the empty bands raised by HSE06's shift. Tauc's line is fitted where α is 30,000 to 200,000 per cm, and no gap is given where it ends well below the cells' lowest transitions. The index is at 633 nm, from our DFT code's ε∞, with that spectrum's dispersion.", "check_against_measurements": {"summary": "Against measurements on dense films and bulk glasses of oxides and oxynitrides, this method's mean error, and its root-mean-square error in a change, were: density 1% low and 5% (45 cases); Young's modulus 18% low and 21% (29 cases); index 1% high and 3% (34 cases); dielectric constant κ 3% low and 37% (76 cases); Tauc gap 13% low and 23% (31 cases, and 1 with no value). Over amorphous materials of all sorts, they were 1% high and 2% for 50 bond lengths, and 1% high and 13% for 53 coordination numbers. No formation energy or thermal conductivity was compared. Those cases had ε∞ from VASP's finite field at one k-point, so the index and κ with our DFT code's ε∞ haven't been compared with measurements.", "properties": {"density": {"bar": "met", "least_change_taken_as_resolved": "12%"}, "Young's modulus": {"bar": "missed, with an error in a change of 21% (23% among films), against a bar of 11% and 64% for predicting no change", "least_change_taken_as_resolved": "26%"}, "refractive index": {"bar": "missed, with an error in a change of 4.1% among films, against a bar of 3.5% and 19% for predicting no change", "least_change_taken_as_resolved": "7%"}, "dielectric constant κ": {"bar": "missed, with an error in a change of 37% (45% among films), against a bar of 15% and 90% for predicting no change", "least_change_taken_as_resolved": "57%"}, "mean bond length": {"bar": "missed, with an error in a change of 2.7% among films, against a bar of 2% and 22% for predicting no change", "least_change_taken_as_resolved": "4%"}, "mean coordination number": {"bar": "missed, with an error in a change of 13% (15% among films), against a bar of 10% and 69% for predicting no change", "least_change_taken_as_resolved": "17%"}}}, "atoms_in_the_cell": {"Ga": 10, "O": 50, "Zn": 35}, "density_g_per_cm3": 5.287, "youngs_modulus_gpa": 94.691, "mean_coordination": 4.133, "mean_bond_length_angstrom": 1.954, "formation_energy_ev_per_atom": -1.664, "static_dielectric_constant": 10.872, "refractive_index": 2.033, "bulk_modulus_gpa": 90.738, "shear_modulus_gpa": 35.704, "electronic_dielectric_constant": 3.92, "hse06_gap_between_levels_at_gamma_ev": 2.742, "failures": [], "structure_from_the_learned_potential": {"cubic_cell_side_angstrom": 10.622, "positions_angstrom": {"Ga": [[5.324, 8.967, 7.347], [4.127, 2.009, 9.289], [2.519, 7.386, 10.548], [2.558, 4.984, 4.774], [0.367, 1.956, 7.984], [5.29, 4.065, 5.983], [7.183, 5.882, 0.621], [8.954, 10.214, 7.622], [5.191, 8.069, 1.743], [6.114, 10.429, 10.309]], "O": [[3.373, 6.417, 5.698], [0.644, 1.517, 4.405], [2.186, 8.767, 1.325], [10.378, 0.289, 1.3], [0.026, 5.759, 8.753], [6.856, 7.296, 1.821], [8.487, 5.853, 6.492], [5.884, 4.627, 0.861], [5.565, 4.727, 7.66], [4.15, 6.905, 0.767], [5.769, 7.268, 6.79], [4.281, 1.615, 7.548], [0.631, 3.298, 1.78], [9.465, 9.726, 5.831], [5.689, 2.682, 2.711], [9.843, 3.007, 6.909], [5.928, 5.253, 4.531], [0.863, 3.0, 9.355], [2.092, 9.287, 4.614], [5.726, 1.586, 10.119], [5.059, 9.775, 1.065], [5.776, 9.776, 5.696], [7.783, 0.542, 3.61], [1.696, 6.3, 3.452], [9.913, 0.661, 8.766], [8.714, 3.694, 3.893], [7.41, 6.564, 9.595], [9.064, 8.481, 8.172], [6.184, 9.302, 8.891], [1.463, 0.805, 7.026], [7.568, 0.649, 7.061], [9.616, 7.941, 0.618], [9.001, 7.012, 4.11], [0.75, 4.675, 5.362], [4.473, 8.194, 3.479], [2.656, 1.383, 1.877], [7.879, 10.183, 0.188], [3.486, 3.708, 5.812], [3.423, 3.513, 10.111], [8.313, 2.26, 1.068], [3.291, 4.226, 3.136], [3.126, 6.17, 9.066], [1.436, 5.918, 0.463], [6.53, 2.722, 5.688], [1.45, 8.625, 9.468], [0.493, 7.351, 6.35], [4.045, 1.117, 4.748], [8.85, 5.406, 1.295], [2.865, 0.706, 9.855], [3.477, 9.015, 7.309]], "Zn": [[4.171, 6.164, 7.503], [0.654, 10.456, 5.296], [10.132, 6.095, 10.608], [4.046, 9.872, 4.513], [3.822, 2.2, 3.167], [1.89, 2.421, 0.32], [2.383, 8.053, 3.101], [0.161, 6.426, 4.557], [7.043, 6.044, 7.791], [9.361, 3.646, 1.949], [0.799, 1.397, 2.54], [10.214, 5.021, 7.045], [2.883, 1.861, 6.143], [8.087, 8.387, 9.89], [8.075, 2.458, 6.772], [7.636, 10.217, 5.189], [4.373, 5.187, 10.347], [8.475, 0.206, 1.957], [10.349, 3.089, 4.832], [0.283, 7.641, 8.297], [3.222, 10.424, 0.956], [0.414, 9.268, 0.533], [2.403, 10.157, 8.409], [9.252, 1.189, 10.437], [8.832, 7.369, 2.271], [1.757, 4.865, 2.044], [5.138, 7.045, 4.919], [6.423, 2.675, 0.906], [7.953, 5.356, 4.638], [1.702, 4.77, 9.336], [7.227, 2.36, 3.807], [5.555, 1.058, 6.259], [2.293, 8.019, 6.122], [9.146, 7.744, 6.141], [5.196, 4.594, 2.781]]}}, "structure_relaxed_by_dft": {"cubic_cell_side_angstrom": 10.594, "positions_angstrom": {"Ga": [[5.322, 8.933, 7.321], [4.113, 2.016, 9.241], [2.523, 7.38, 10.496], [2.54, 4.978, 4.759], [0.362, 1.934, 7.959], [5.261, 4.044, 5.97], [7.175, 5.863, 0.641], [8.91, 10.179, 7.611], [5.19, 8.062, 1.739], [6.108, 10.416, 10.278]], "O": [[3.369, 6.409, 5.677], [0.684, 1.52, 4.425], [2.188, 8.746, 1.311], [10.363, 0.305, 1.302], [0.024, 5.735, 8.74], [6.853, 7.286, 1.832], [8.468, 5.804, 6.48], [5.862, 4.617, 0.861], [5.548, 4.689, 7.664], [4.169, 6.909, 0.726], [5.784, 7.232, 6.765], [4.24, 1.585, 7.504], [0.639, 3.288, 1.772], [9.429, 9.704, 5.819], [5.676, 2.673, 2.696], [9.799, 2.984, 6.891], [5.907, 5.236, 4.515], [0.853, 2.983, 9.333], [2.081, 9.268, 4.587], [5.727, 1.601, 10.057], [5.063, 9.779, 1.081], [5.764, 9.726, 5.658], [7.791, 0.546, 3.608], [1.663, 6.287, 3.441], [9.888, 0.638, 8.753], [8.697, 3.684, 3.891], [7.39, 6.536, 9.579], [9.015, 8.434, 8.144], [6.168, 9.255, 8.88], [1.445, 0.768, 7.004], [7.517, 0.649, 7.062], [9.603, 7.93, 0.624], [8.953, 7.013, 4.122], [0.739, 4.663, 5.362], [4.451, 8.168, 3.464], [2.657, 1.382, 1.88], [7.874, 10.161, 0.187], [3.454, 3.69, 5.798], [3.409, 3.519, 10.071], [8.29, 2.266, 1.06], [3.284, 4.226, 3.123], [3.11, 6.165, 9.018], [1.445, 5.909, 0.455], [6.509, 2.711, 5.664], [1.44, 8.623, 9.429], [0.486, 7.354, 6.336], [4.037, 1.109, 4.723], [8.843, 5.398, 1.318], [2.856, 0.714, 9.835], [3.476, 8.984, 7.293]], "Zn": [[4.173, 6.151, 7.476], [0.638, 10.405, 5.283], [10.113, 6.083, 10.591], [4.034, 9.842, 4.474], [3.815, 2.214, 3.161], [1.885, 2.407, 0.326], [2.367, 8.025, 3.081], [0.141, 6.415, 4.566], [7.036, 6.0, 7.786], [9.345, 3.633, 1.958], [0.812, 1.397, 2.553], [10.19, 4.984, 7.043], [2.834, 1.838, 6.09], [8.055, 8.361, 9.873], [8.022, 2.461, 6.783], [7.61, 10.169, 5.167], [4.372, 5.187, 10.297], [8.46, 0.196, 1.949], [10.314, 3.072, 4.831], [0.271, 7.619, 8.28], [3.22, 10.399, 0.962], [0.422, 9.267, 0.517], [2.402, 10.14, 8.381], [9.248, 1.211, 10.411], [8.825, 7.366, 2.279], [1.753, 4.864, 2.033], [5.136, 7.033, 4.897], [6.402, 2.673, 0.893], [7.919, 5.336, 4.63], [1.706, 4.747, 9.312], [7.209, 2.358, 3.788], [5.53, 1.045, 6.224], [2.286, 8.006, 6.104], [9.091, 7.714, 6.139], [5.185, 4.591, 2.766]]}}, "run_times": ["melt and quench on the learned potential PET-MAD-S 1.6, 2 runs (97 to 104 atoms): 2,718 to 3,902 s each on 16 vCPUs (AMD EPYC).", "r²SCAN response to a field in our DFT code, 4 runs (95 to 104 atoms): 25 to 29 s each on one H100."]}